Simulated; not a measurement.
{"formula": "AlPO4", "space_group": "P6_3mc", "property": "Raman spectrum", "method": {"name": "harmonic modes at Γ, from force constants, Born charges and Raman tensors by perturbation theory in r²SCAN, with Placzek's formula for a powder's areas at 532 nm and 300 K, off resonance", "program": "The DFT code, with our own scripts for the modes, their symmetries and their areas", "known_error": "In our tests on 40 insulators, half of 110 measured Raman lines were met within 1.4%, and nine in ten within 7%; none of those crystals had an imaginary mode at Γ."}, "notes": ["Strongest means of largest area. Widths aren't calculated, and a narrow line may stand taller.", "A mode whose frequency is imaginary or zero has no Raman strength.", "Only a few kinds of bond are examined in naming a mode's motion, so it may also stretch others.", "A negative frequency is an imaginary one.", "Stability away from Γ wasn't calculated.", "The remaining notes are on the crystal's structure and ground state.", "The gap in r²SCAN is typically 20 to 30% too narrow, by our tests."], "caution": "Some of these results are doubtful; see the notes after them.", "structure": {"cell": {"a": 5.299, "c": 8.641}, "sites": [["Al", "2b", "1/3", "2/3", 0], ["P", "2b", "1/3", "2/3", 0.3753], ["O", "2b", "1/3", "2/3", 0.1996], ["O", "6c", 0.4893, 0.5107, 0.4339]], "relaxed_in": "r²SCAN", "starting_structure": "a calculated one from the Materials Project"}, "values": {"lines_allowed_by_symmetry": 15, "strongest_line_cm-1": null, "strongest_line_percent_of_area": null, "strongest_line_efficiency_1e-9_per_cm_per_sr": null, "total_efficiency_1e-9_per_cm_per_sr": null, "lines": [{"frequency_cm-1": -82, "symmetry": "E1", "area_percent_of_strongest": null, "kinetic_energy_and_motion": "O 100%; turns PO₄ groups"}, {"frequency_cm-1": -39, "symmetry": "E2", "area_percent_of_strongest": null, "kinetic_energy_and_motion": "O 69%, P 16%"}, {"frequency_cm-1": 197, "symmetry": "E2", "area_percent_of_strongest": null, "kinetic_energy_and_motion": "O 85%; turns PO₄ groups"}, {"frequency_cm-1": 360, "symmetry": "E2", "area_percent_of_strongest": null, "kinetic_energy_and_motion": "O 93%; bends PO₄ groups"}, {"frequency_cm-1": 385, "symmetry": "E1", "area_percent_of_strongest": null, "kinetic_energy_and_motion": "O 100%; bends PO₄ groups"}, {"frequency_cm-1": 411, "symmetry": "E2", "area_percent_of_strongest": null, "kinetic_energy_and_motion": "O 63%, Al 34%; bends PO₄ groups"}, {"frequency_cm-1": 422, "symmetry": "A1", "area_percent_of_strongest": null, "kinetic_energy_and_motion": "O 60%, Al 36%"}, {"frequency_cm-1": 424, "symmetry": "E1", "area_percent_of_strongest": null, "kinetic_energy_and_motion": "O 60%, Al 36%"}, {"frequency_cm-1": 704, "symmetry": "E1", "area_percent_of_strongest": null, "kinetic_energy_and_motion": "P 44%, Al 40%, O 17%"}, {"frequency_cm-1": 705, "symmetry": "A1", "area_percent_of_strongest": null, "kinetic_energy_and_motion": "P 43%, Al 40%, O 17%"}, {"frequency_cm-1": 706, "symmetry": "E2", "area_percent_of_strongest": null, "kinetic_energy_and_motion": "P 42%, Al 40%, O 18%"}, {"frequency_cm-1": 1154, "symmetry": "E1", "area_percent_of_strongest": null, "kinetic_energy_and_motion": "O 71%, P 27%; stretches P–O antisymmetrically"}, {"frequency_cm-1": 1154, "symmetry": "E2", "area_percent_of_strongest": null, "kinetic_energy_and_motion": "O 71%, P 27%; stretches P–O antisymmetrically"}, {"frequency_cm-1": 1154, "symmetry": "A1", "area_percent_of_strongest": null, "kinetic_energy_and_motion": "O 71%, P 27%; stretches P–O antisymmetrically"}, {"frequency_cm-1": 1196, "symmetry": "A1", "area_percent_of_strongest": null, "kinetic_energy_and_motion": "O 100%; stretches P–O symmetrically"}], "optical_modes_by_where_symmetry_allows_them": {"Raman": "6E2", "Raman and infrared": "4A1 + 5E1", "neither Raman nor infrared": "A2 + 5B1 + B2"}, "mean_electronic_permittivity": 1.95}, "measured": ["Measured on AlPO4 (P3221): electronic permittivity 2.35 (along c, optical value quoted from Weber's handbook).", "Measured on AlPO4 (P3221): electronic permittivity 2.32 (in the basal plane, optical value quoted from Weber's handbook)."], "ground_state": {"method": "r²SCAN", "program": "dft", "energy_above_hull_meV_per_atom": 25, "magnetic_order": "none"}, "notes_on_the_results": {"notes": ["By the unsettled areas, the line of largest area above 50 cm⁻¹, at 1196 cm⁻¹ and of symmetry A1, has an efficiency of 7.69 × 10⁻⁹ per cm and steradian, and 52% of the area of all the transverse lines above 50 cm⁻¹. Together, they have 14.9 × 10⁻⁹ per cm and steradian.", "No strongest line or area counts as a value, since the structure is unstable as calculated.", "In the vibration at 1196 cm⁻¹, with the largest move of an atom taken as 0.1 Å, the first-order changes of length include +0.10 Å for P–O (1.52 Å long) and −0.10 Å for Al–O (1.72 Å long).", "For the three strongest lines by the unsettled areas, the sites with at least 15% of the kinetic energy are: O2 (74%) and O1 (26%) in the A1 line at 1196 cm⁻¹; O2 (60%) and Al (34%) in the E2 line at 411 cm⁻¹; O2 (71%) and P (27%) in the E2 line at 1154 cm⁻¹. An element's sites are numbered in the structure's order.", "An imaginary frequency means that in r²SCAN the crystal would distort along that vibration. Moving the atoms along the vibration at 84i cm⁻¹ would lower the space group to P31c.", "Polar modes are given at their transverse frequencies, with only the Raman area that is scattered within about 15 cm⁻¹ of those. Their longitudinal and oblique waves scatter at other frequencies, up to 1289 cm⁻¹, and are left out of the lines, the total and the shares.", "An imaginary mode, B2 at 84i cm⁻¹, isn't Raman-active, and so isn't among the lines.", "The remaining notes are on the crystal's structure and ground state.", "The crystal lies 25 meV per atom above another structure of this formula, a measured one (COD 9010367) in space group P3_121."]}, "run_times": {"this_property": ["r²SCAN DFPT Γ-point phonons, permittivity and Born charges with their ground state (12 atoms, 75 k-points, further k-points of its own for the field's response): 19 s on 16 vCPUs (Intel Xeon).", "r²SCAN DFPT Raman tensors and χ⁽²⁾ with their ground state (12 atoms, 18 k-points, 48-point k-mesh for the density and further k-points of its own for the field's response): 50 s on 16 vCPUs (Intel Xeon).", "Together these used 18 vCPU-minutes."]}}